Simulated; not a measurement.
{"formula": "Ba6Si2Sb", "space_group": "Immm", "property": "Bader charges", "method": {"name": "r²SCAN, with Bader's analysis of an all-electron density by linearised augmented plane waves (LAPW), on the structure that was relaxed by PAW", "program": "The DFT code, after a first analysis in the DFT code", "known_error": "LAPW is used since a first analysis by PAW showed a very flat density between the atoms. There a small change of the density can create, remove or multiply the electrons outside the atoms, and the DFT code warns that even a small error or strain can change an atom's charge by over 1 e. We give no figure for LAPW's own error, and these values are for one functional, one volume and one k-mesh, and for its default basis. A larger basis can still change or remove a faint maximum."}, "notes": ["Sites are numbered by element in the order of the structure's list, and are given only where an element's atoms differ by 0.05 e or more.", "A Bader charge is not an oxidation state: in a salt it's usually smaller, and in an alloy it also counts how the atoms share the space.", "Our own script averages the atoms' charges, and gives any maximum of the density on a bond between two like atoms of a non-metal or metalloid to those atoms.", "Electrons between the atoms, as in an electride, count as an atom's unless the density has a maximum there.", "The values leave out spin–orbit coupling."], "caution": "The crystal's structure or ground state is in some doubt; see the notes after the results.", "values": {"mean_charges_e": {"Ba": 0.92, "Si": -1.63, "Sb": -1.98}, "charges_of_unlike_sites_e": {"Ba1": 0.77, "Ba2": 0.99, "Ba3": 1.01, "Sb1": -2.02, "Sb2": -1.93}, "mean_basin_volumes_Å3": {"Ba": 36.8, "Si": 39.2, "Sb": 64.8}, "electrons_outside_the_atoms_per_formula_unit": 0.31}, "structure": {"cell": {"a": 10.869, "b": 11.484, "c": 11.855}, "sites": [["Ba", "8l", 0, 0.2903, 0.2244], ["Ba", "8m", 0.2021, 0, 0.1788], ["Ba", "8n", 0.2829, 0.3169, 0], ["Si", "4g", 0, 0.1093, 0], ["Si", "4i", 0, 0, 0.3965], ["Sb", "2b", 0, 0.5, 0.5], ["Sb", "2d", 0.5, 0, 0.5]], "relaxed_in": "r²SCAN", "starting_structure": "a calculated one from the Alexandria database"}, "ground_state": {"method": "r²SCAN", "program": "dft", "energy_above_hull_meV_per_atom": 59, "magnetic_order": "ferromagnetic", "kind_of_order_is_decided_in_this_method": false}, "notes_on_the_results": {"notes": ["The density has maxima away from the nuclei, whose 0.31 electrons per formula unit belong to no atom.", "Those maxima are faint: on the way to a nearby nucleus the density falls by at most 0.25%. The charges of a formula unit's atoms add up to the electrons outside the atoms, and so depend on them too.", "No other run in this record confirms LAPW's figures.", "The LAPW run was spin-polarised, and its cell of 18 atoms ended with an absolute magnetisation of 1.65 μB, for the first analysis's 1.64. Its warning lost_moment compares with the moments that it began with.", "The remaining notes are on the crystal's structure and ground state.", "The magnetic order is undecided, since a rougher run with opposed spins, which are slight within the atomic spheres, ended near or below parallel spins and wasn't followed up. DFT often gives a metal weak moments that the real one lacks, so this one's may not be real.", "In its magnetic order, a distortion shifts atoms by up to 0.03 Å, which is averaged out in the structure that is given."]}, "run_times": {"this_property": ["r²SCAN single point with Bader charges, 2 runs (18 atoms, 5×5×5 k-mesh, spin-polarised): 98 s to 1.8 min each on 16 vCPUs (AMD EPYC).", "r²SCAN all-electron LAPW single point with Bader charges (18 atoms, 5×5×5 k-mesh, spin-polarised): 14 min on 16 vCPUs (Intel Xeon).", "Together these used 4.7 vCPU-hours."]}}